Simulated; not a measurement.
{"material": "amorphous SiO₂/largely crystalline HfO₂ with an oxide layer of Yb", "family": "dipole layers between amorphous silica and largely crystalline hafnia", "design": {"dopant": "Yb", "codopant": null, "share": 50}, "added_cations_1e14_per_cm2": {"Yb": 7.26}, "method": "Learned potentials made this structure. NEP89 quenched the two films, and PET-MAD relaxed them, and then, with every mass set to 25 u, melted the middle of the stack at 5000 K, held it at 3200 K for 4.5 ps, cooled it to 1400 K in 9 ps and then to 100 K, and relaxed it. r²SCAN in VASP at 420 eV (PAW, Γ point, dipole correction) then relaxed it for up to 12 steps, towards 0.12 eV/Å. Atoms tagged 0 stayed where the potentials put them, and those tagged 2 moved as one body. A threshold shift is the vacuum step of a blank, which is the same stack with a layer of HfO₂, less this stack's. The learned potential is poor for open 4f shells, so it melted Lu in place of Yb, and only the DFT relaxation tells the two apart. There Yb is trivalent, with its 4f electrons held in the core, so their levels are left out of the gap. Our DFT code has no PAW file of Eu, Gd or Yb with 4f in the core, so VASP calculated these cells. The undoped ones are our DFT code's.", "check_against_measurements": "This method missed its check: for six elements, differences between mean shifts were 0.32 V off, where 0.25 was allowed and predicting no change gives 0.44. That supports a large change's direction, and not its size. The other quantities are unchecked. No measured shift was compared for Yb.", "limits": "There is no silicon channel, gate metal or fixed charge, and the layer was put at the interface by hand. The potentials have no explicit long-range electrostatics. PET-MAD's energies favour large dipoles more than r²SCAN's do, so it probably exaggerates differences between layers. The slab's free faces can set its gap. The melt's height is fixed by an assumed volume for each oxide, which the added thickness mostly repeats.", "note": "This is one small glass. Its step scatters from glass to glass by 0.6 to 1.2 V, depending on the layer, so only the mean of many is a prediction. A state's shares are of its weight inside VASP's PAW spheres, and another division would give other shares.", "zero_of_the_shifts": "The blank only adds HfO₂ to HfO₂, which should shift nothing, yet its vacuum step lies 0.26 ± 0.05 V from that of the stack with no layer, for an unknown cause. So the zero of these shifts is unsure by about that much, and those from the blank were mostly more negative than the measured ones.", "threshold_shift_of_all_cells_V": {"mean": -0.272, "standard_error": 0.088, "cells": 127, "mean_from_the_stack_with_no_layer": -0.004}, "r2SCAN": {"vacuum_step_hafnia_less_silica_eV": 0.947, "slab_gap_eV": 2.986, "highest_filled_state_shares": {"O": 0.89, "Si": 0.0, "Hf": 0.08, "Yb": 0.03}, "lowest_empty_state_shares": {"O": 0.58, "Si": 0.37, "Hf": 0.0, "Yb": 0.05}, "threshold_shift_V": -2.587, "largest_force_left_eV_per_angstrom": 0.457, "dopants": {"Yb": {"effective_coordination_number": 5.11, "oxygen_bond_angstrom": 2.2, "share_of_its_oxygens_on_Si": 0.47, "share_of_its_oxygens_on_Hf": 0.6}}, "Si_O_Si_bridges": 41, "oxygens_on_one_Si": 13, "O_O_bonds": 0}, "HSE06_on_that_structure": {"slab_gap_eV": 3.945}, "structure_from_the_learned_potentials": {"cell_angstrom": [10.5, 10.5, 29.0], "elements": "O O Si O Si O Si O O O O Si O Si O O Si O O O O O O Si O O O O Si O O O Si Si Si O O Si O O Si O Si O O Si Si O O Si O Si Si O Si Si O O O O O O O O O O O Si O O Si Si O O Hf Hf O O O Hf Hf O O O O Hf Hf O Hf O Hf Hf O O O O O O O Hf Hf O O O O O O O O O Hf Hf O O O Hf Hf O O Hf O Hf O O O O Hf O Hf Hf O Hf Hf O O O O O Hf O Hf O O O O Yb O O O O O O Yb O Yb Yb Yb O O Yb Yb Yb O O", "tags": "00001100111011010101000000110000100001011011001110101111010001100100101011122122111212212221211121221111211112211212122221222111222112221212122111111111111111111111", "positions_angstrom": [[2.664, 7.051, 7.412], [5.564, 3.476, 7.884], [6.219, 0.589, 6.914], [2.446, 10.055, 8.824], [0.316, 6.549, 14.993], [4.868, 9.376, 13.233], [6.163, 3.412, 6.383], [1.375, 8.033, 5.38], [2.376, 10.287, 13.683], [6.658, 6.446, 10.064], [9.332, 8.807, 12.12], [8.824, 4.387, 7.201], [3.452, 6.779, 11.964], [5.031, 2.161, 11.364], [7.292, 1.156, 8.026], [9.768, 3.608, 12.11], [5.41, 6.345, 5.89], [4.103, 7.301, 9.626], [6.736, 7.254, 5.581], [1.624, 7.77, 9.885], [0.376, 8.959, 7.631], [8.032, 5.595, 7.881], [9.531, 3.603, 8.442], [0.558, 3.048, 8.464], [3.46, 4.846, 8.462], [6.916, 9.828, 6.179], [10.115, 7.289, 16.253], [6.012, 1.315, 10.382], [0.179, 8.973, 6.033], [4.008, 6.889, 5.196], [3.392, 2.081, 8.484], [5.607, 4.732, 5.566], [9.86, 2.44, 11.059], [7.649, 8.38, 6.371], [3.836, 6.4, 8.34], [9.908, 4.815, 6.061], [5.872, 1.86, 5.917], [9.475, 10.051, 11.113], [5.21, 6.528, 7.488], [8.232, 8.92, 14.481], [5.793, 3.594, 14.1], [7.77, 8.082, 7.982], [3.0, 7.774, 10.805], [0.107, 9.827, 10.017], [9.162, 8.438, 5.734], [3.307, 0.58, 7.862], [7.226, 6.714, 8.662], [7.189, 7.233, 12.837], [9.962, 0.957, 11.847], [0.934, 4.253, 5.955], [7.297, 3.475, 14.674], [4.21, 3.451, 8.748], [7.458, 1.127, 9.682], [3.922, 1.162, 11.979], [1.15, 9.11, 9.058], [3.608, 10.151, 12.603], [0.987, 2.714, 5.334], [4.517, 3.397, 10.371], [1.383, 4.032, 7.485], [1.86, 5.415, 5.322], [4.829, 0.07, 7.61], [0.675, 2.722, 10.054], [8.079, 10.244, 10.282], [2.594, 0.757, 6.407], [7.766, 3.491, 6.402], [5.777, 2.862, 12.617], [0.278, 0.039, 5.526], [2.464, 6.873, 5.792], [3.125, 9.302, 11.292], [0.528, 1.597, 7.715], [8.577, 7.905, 13.269], [1.073, 1.298, 6.185], [4.731, 3.07, 15.23], [9.816, 2.437, 14.879], [9.054, 5.113, 19.695], [2.503, 8.785, 23.384], [1.033, 8.788, 21.99], [2.0, 0.407, 16.384], [9.004, 8.796, 21.783], [2.505, 1.783, 23.383], [8.674, 8.701, 16.523], [7.683, 0.234, 19.657], [7.301, 5.625, 18.759], [1.357, 0.036, 23.804], [10.164, 1.773, 17.881], [2.504, 5.281, 23.381], [10.421, 3.534, 22.268], [2.248, 5.363, 17.101], [7.758, 5.286, 23.368], [3.802, 7.034, 23.753], [5.167, 7.035, 22.278], [3.654, 1.729, 19.657], [3.801, 0.034, 23.758], [10.23, 3.452, 20.194], [10.209, 0.121, 20.075], [5.072, 7.257, 19.949], [9.004, 1.785, 21.786], [4.941, 1.654, 17.989], [1.036, 5.284, 21.985], [5.165, 0.035, 22.28], [1.118, 3.786, 17.02], [7.491, 2.328, 17.927], [9.795, 7.041, 20.024], [10.273, 4.964, 18.087], [3.75, 8.789, 21.797], [7.704, 3.541, 20.049], [7.48, 8.495, 18.503], [2.023, 2.749, 15.463], [2.096, 8.677, 17.611], [6.279, 8.786, 21.984], [5.168, 3.534, 22.277], [0.904, 10.467, 18.05], [10.056, 8.925, 18.163], [6.282, 1.783, 21.991], [4.451, 7.524, 15.711], [10.423, 7.035, 22.266], [3.522, 8.617, 19.637], [9.054, 7.038, 23.736], [6.611, 0.033, 23.802], [7.756, 8.786, 23.369], [9.007, 5.287, 21.783], [3.647, 1.713, 16.321], [1.357, 3.535, 23.804], [9.053, 0.038, 23.746], [3.753, 1.782, 21.797], [2.529, 2.578, 18.082], [8.897, 9.005, 19.791], [7.214, 10.322, 16.546], [7.759, 1.784, 23.373], [10.419, 0.038, 22.27], [3.802, 3.531, 23.753], [6.163, 10.46, 18.345], [8.942, 1.933, 19.619], [6.282, 5.286, 21.983], [6.612, 3.539, 23.799], [1.36, 7.032, 23.799], [4.922, 3.35, 20.054], [9.052, 3.537, 23.739], [5.957, 7.038, 18.01], [3.753, 5.281, 21.797], [6.239, 3.794, 18.634], [1.035, 1.786, 21.988], [6.613, 7.037, 23.797], [4.927, 0.108, 20.102], [1.8, 7.115, 14.797], [2.825, 8.926, 15.608], [9.657, 6.706, 13.753], [7.037, 7.493, 16.303], [8.464, 2.271, 10.211], [2.411, 0.089, 19.415], [0.248, 4.939, 15.252], [5.204, 5.176, 17.385], [0.844, 1.024, 14.668], [2.178, 7.285, 19.848], [5.513, 6.324, 12.016], [5.932, 8.985, 15.036], [3.888, 5.534, 15.666], [4.494, 0.0, 15.746], [4.919, 8.909, 18.023], [0.945, 6.932, 18.239], [8.546, 1.551, 16.252], [9.186, 4.188, 13.973], [9.969, 10.372, 15.986], [5.256, 5.12, 13.796]]}, "structure_after_r2SCAN": {"cell_angstrom": [10.5, 10.5, 29.0], "elements": "O O Si O Si O Si O O O O Si O Si O O Si O O O O O O Si O O O O Si O O O Si Si Si O O Si O O Si O Si O O Si Si O O Si O Si Si O Si Si O O O O O O O O O O O Si O O Si Si O O Hf Hf O O O Hf Hf O O O O Hf Hf O Hf O Hf Hf O O O O O O O Hf Hf O O O O O O O O O Hf Hf O O O Hf Hf O O Hf O Hf O O O O Hf O Hf Hf O Hf Hf O O O O O Hf O Hf O O O O Yb O O O O O O Yb O Yb Yb Yb O O Yb Yb Yb O O", "tags": "00001100111011010101000000110000100001011011001110101111010001100100101011122122111212212221211121221111211112211212122221222111222112221212122111111111111111111111", "positions_angstrom": [[2.664, 7.051, 7.412], [5.564, 3.476, 7.884], [6.219, 0.589, 6.914], [2.446, 10.055, 8.824], [0.585, 6.851, 14.88], [5.008, 9.201, 12.964], [6.163, 3.412, 6.383], [1.375, 8.033, 5.38], [2.494, 10.315, 13.525], [6.582, 6.579, 10.059], [9.625, 8.934, 11.951], [8.824, 4.387, 7.201], [3.309, 6.843, 11.951], [5.104, 2.266, 11.366], [7.292, 1.156, 8.026], [9.752, 3.917, 11.886], [5.41, 6.345, 5.89], [4.004, 7.335, 9.607], [6.736, 7.254, 5.581], [1.481, 7.859, 9.91], [0.376, 8.959, 7.631], [8.032, 5.595, 7.881], [9.531, 3.603, 8.442], [0.558, 3.048, 8.464], [3.46, 4.846, 8.462], [6.916, 9.828, 6.179], [10.41, 7.747, 16.048], [6.064, 1.422, 10.365], [0.179, 8.973, 6.033], [4.008, 6.889, 5.196], [3.392, 2.081, 8.484], [5.607, 4.732, 5.566], [9.874, 2.614, 11.022], [7.649, 8.38, 6.371], [3.836, 6.4, 8.34], [9.908, 4.815, 6.061], [5.872, 1.86, 5.917], [9.575, 10.252, 11.069], [5.21, 6.528, 7.488], [8.367, 9.194, 14.178], [5.95, 3.967, 13.935], [7.77, 8.082, 7.982], [2.888, 7.81, 10.778], [0.138, 10.137, 9.891], [9.162, 8.438, 5.734], [3.307, 0.58, 7.862], [7.241, 6.724, 8.685], [7.549, 7.256, 12.617], [10.022, 1.157, 11.851], [0.934, 4.253, 5.955], [7.473, 3.852, 14.486], [4.21, 3.451, 8.748], [7.492, 1.194, 9.676], [4.092, 1.169, 11.98], [1.107, 9.201, 9.056], [3.726, 10.136, 12.471], [0.987, 2.714, 5.334], [4.487, 3.411, 10.358], [1.383, 4.032, 7.485], [1.86, 5.415, 5.322], [4.829, 0.07, 7.61], [0.726, 2.78, 10.042], [8.122, 10.339, 10.321], [2.594, 0.757, 6.407], [7.766, 3.491, 6.402], [5.839, 3.021, 12.583], [0.278, 0.039, 5.526], [2.464, 6.873, 5.792], [3.18, 9.357, 11.152], [0.528, 1.597, 7.715], [8.82, 8.09, 13.095], [1.073, 1.298, 6.185], [4.887, 3.535, 15.096], [10.019, 2.836, 14.506], [9.314, 5.622, 19.382], [2.835, 9.298, 23.04], [1.364, 9.301, 21.647], [2.16, 0.725, 16.102], [9.335, 9.309, 21.44], [2.837, 2.296, 23.04], [8.955, 9.201, 16.222], [8.05, 0.722, 19.356], [7.583, 6.114, 18.432], [1.689, 0.55, 23.461], [10.413, 2.274, 17.512], [2.836, 5.794, 23.038], [10.753, 4.048, 21.925], [2.485, 5.596, 16.974], [8.089, 5.8, 23.024], [4.134, 7.547, 23.41], [5.499, 7.549, 21.935], [3.984, 2.172, 19.358], [4.133, 0.547, 23.415], [10.521, 3.952, 19.856], [10.562, 0.659, 19.762], [5.402, 7.762, 19.632], [9.336, 2.299, 21.442], [5.115, 1.969, 17.621], [1.368, 5.797, 21.642], [5.497, 0.548, 21.937], [1.246, 4.08, 16.812], [7.667, 2.719, 17.632], [10.14, 7.551, 19.642], [10.489, 5.425, 17.781], [4.081, 9.302, 21.454], [8.007, 4.035, 19.699], [7.78, 8.992, 18.21], [2.196, 3.087, 15.235], [2.406, 9.133, 17.528], [6.611, 9.3, 21.641], [5.5, 4.048, 21.934], [1.304, 11.026, 17.946], [10.34, 9.592, 17.787], [6.613, 2.297, 21.648], [4.712, 7.877, 15.581], [10.754, 7.549, 21.923], [3.806, 9.053, 19.338], [9.386, 7.552, 23.393], [6.943, 0.546, 23.459], [8.088, 9.3, 23.026], [9.339, 5.801, 21.44], [3.812, 2.042, 16.03], [1.689, 4.049, 23.461], [9.384, 0.551, 23.403], [4.085, 2.295, 21.454], [2.637, 2.759, 17.848], [9.236, 9.515, 19.439], [7.409, 10.756, 16.212], [8.091, 2.298, 23.03], [10.751, 0.551, 21.927], [4.133, 4.044, 23.41], [6.485, 10.929, 18.091], [9.231, 2.44, 19.299], [6.613, 5.8, 21.64], [6.944, 4.052, 23.456], [1.692, 7.546, 23.456], [5.226, 3.803, 19.679], [9.384, 4.05, 23.396], [6.229, 7.504, 17.711], [4.085, 5.795, 21.454], [6.54, 4.292, 18.306], [1.367, 2.3, 21.645], [6.945, 7.55, 23.454], [5.302, 0.616, 19.8], [2.119, 7.327, 14.761], [3.039, 9.25, 15.492], [9.976, 6.99, 13.61], [7.321, 7.94, 16.049], [8.499, 2.34, 10.177], [2.771, 0.494, 19.294], [0.435, 5.251, 15.124], [5.458, 5.64, 17.131], [0.998, 1.355, 14.382], [2.547, 7.653, 19.616], [5.51, 7.019, 12.082], [6.16, 9.374, 14.907], [4.051, 5.897, 15.499], [4.621, 0.396, 15.251], [5.221, 9.414, 17.682], [1.297, 7.298, 18.04], [8.708, 2.012, 15.89], [9.337, 4.623, 13.753], [10.011, 10.82, 15.459], [5.44, 5.487, 13.582]]}, "run_times": ["melt and quench of 2 cells with the learned potential PET-MAD, 64 runs (164 atoms): 2,050 to 5,884 s each on 4 vCPUs (AMD EPYC, Intel Xeon).", "r²SCAN relaxation in VASP, 128 runs (164 atoms): 921 to 14,231 s each on 16 vCPUs (AMD EPYC, Intel Xeon).", "HSE06 single point in VASP, 4 runs (164 atoms): 1,206 to 1,840 s each on 16 vCPUs (AMD EPYC)."]}